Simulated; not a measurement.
{"formula": "Y3HfFe8", "space_group": "R3m", "property": "electric field gradients and quadrupole couplings", "method": {"name": "r²SCAN", "program": "dft", "known_error": "In our tests on 74 crystals, none a known magnet or with a U, 83 quadrupole couplings lay typically 10% from the measured ones, but small ones can be far off, and in four salts with nearly degenerate d orbitals Fe's Mössbauer splittings were mostly 1.6 to 3 times too large."}, "notes": ["The gradients are for atoms at rest. Vzz is the tensor's principal value of largest size. A coupling is the size of eQVzz/h, for the isotope's tabulated quadrupole moment Q (Stone, IAEA, INDC(NDS)-0833, 2021). A site's number counts its element's sites in the structure's order.", "Spin–orbit coupling is left out, which can move the gradients at and beside Hf. In our tests it moved some heavy elements' by next to nothing, and Bi's in Bi₂Se₃ by over half.", "The gradients are those of the magnetic state, whose order, uneven filling of the orbitals or slight distortion can give a site a gradient or an asymmetry that the structure's symmetry forbids. Where it makes a site's atoms differ, the largest is given. An NQR line leaves out the hyperfine field of that order, which would split it.", "The remaining notes are on the crystal's structure and ground state.", "r²SCAN puts the magnetic metals Cr, Fe and Co too low in energy beside many of their compounds, so one that has been made can seem unstable, most of all where that element is among its competing phases.", "r²SCAN can give a metal moments that are too large, or that the real one lacks, and can choose the wrong order."], "values": {"sites": {"Y1": {"Vzz_1e21_V_per_m2": 2.18, "asymmetry": 0.0}, "Y2": {"Vzz_1e21_V_per_m2": -0.76, "asymmetry": 0.0}, "Y3": {"Vzz_1e21_V_per_m2": -2.75, "asymmetry": 0.0}, "Hf": {"Vzz_1e21_V_per_m2": -1.3, "asymmetry": 0.0, "Vzz_axis": "along c (towards a neighbouring Y)", "isotope": "177Hf", "quadrupole_coupling_size_MHz": 106, "highest_NQR_line_MHz": 22.8}, "Fe1": {"Vzz_1e21_V_per_m2": -5.51, "asymmetry": 0.0}, "Fe2": {"Vzz_1e21_V_per_m2": -4.93, "asymmetry": 0.0}, "Fe3": {"Vzz_1e21_V_per_m2": -5.21, "asymmetry": 0.04}, "Fe4": {"Vzz_1e21_V_per_m2": -5.36, "asymmetry": 0.0}}}, "structure": {"cell": {"a": 5.138, "c": 25.204}, "sites": [["Y", "3a", 0, 0, 0], ["Y", "3a", 0, 0, 0.1253], ["Y", "3a", 0, 0, 0.5005], ["Hf", "3a", 0, 0, 0.6253], ["Fe", "3a", 0, 0, 0.3123], ["Fe", "3a", 0, 0, 0.8127], ["Fe", "9b", 0.1658, 0.8342, 0.8981], ["Fe", "9b", 0.1685, 0.8315, 0.3937]], "relaxed_in": "r²SCAN", "starting_structure": "a calculated one from the Alexandria database"}, "ground_state": {"method": "r²SCAN", "program": "dft", "energy_above_hull_meV_per_atom": 55, "magnetic_order": "ferrimagnetic"}, "notes_on_the_results": {"notes": ["At Y1, Y2, Y3, Fe1, Fe2, Fe3 and Fe4, a coarser mesh of k-points may change the gradient by up to a quarter, or by 0.04 × 10²¹ V/m² where it is small."]}, "run_times": {"this_property": ["r²SCAN single point with electric field gradients, 2 runs (12 atoms, spin-polarised): 45 s (500 k-points) and 1.9 min (1,323 k-points) on 16 vCPUs (AMD EPYC)."]}}